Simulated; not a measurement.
{"formula": "Cs2SrP2O6", "space_group": "R-3m", "property": "effective masses", "method": {"name": "r²SCAN without spin–orbit coupling or phonons, as the bare bands' conductivity masses, averaged over each edge's carriers at 300 K", "program": "The DFT code and BoltzTraP2 26.3.1", "known_error": "In our tests against HSE06 with spin–orbit coupling, r²SCAN's mean masses were 8% off for the electrons of 12 semiconductors and 13% off for the holes of nine, which were mostly too light."}, "notes": ["A carrier's mass is the harmonic mean over directions.", "The distance to the next band is the least at one k-point, among the states within 0.1 eV of the edge.", "Coordinates of k are in the reciprocal axes of the conventional cell.", "The remaining notes are on the crystal's structure and ground state.", "The gap in r²SCAN is typically 20 to 30% too narrow, by our tests."], "structure": {"cell": {"a": 6.184, "c": 17.592}, "sites": [["Cs", "6c", 0, 0, 0.2292], ["Sr", "3a", 0, 0, 0], ["P", "6c", 0, 0, 0.4373], ["O", "18h", 0.1375, 0.8625, 0.5877]], "relaxed_in": "r²SCAN", "starting_structure": "a calculated one from the Alexandria database"}, "values": {"electron_mass_mₑ": 0.58, "electron_masses_by_direction_mₑ": {"in the ab plane": 0.6, "along c": 0.55}, "electron_density_of_states_mass_mₑ": 0.57, "effective_density_of_conduction_states_at_300_K_per_cm3": 1.1e+19, "conduction_bottom_at": "Γ", "distance_to_the_next_conduction_band_eV": 0.38, "hole_mass_mₑ": 1.8, "hole_masses_by_direction_mₑ": {"in the ab plane": 2.7, "along c": 1.1}, "hole_density_of_states_mass_mₑ": 1.8, "effective_density_of_valence_states_at_300_K_per_cm3": 6.2e+19, "valence_top_at": "zone-boundary point k = (0, 0, 1.5)", "distance_to_the_next_valence_band_eV": 0.59}, "ground_state": {"method": "r²SCAN", "program": "dft", "energy_above_hull_meV_per_atom": 0, "magnetic_order": "none"}, "run_times": {"this_property": ["r²SCAN single point with band energies, 2 runs (11 atoms, 4×4×4 k-mesh): 8 s (bands at 40 k-points) and 9 s (bands at 89 k-points) on 4 vCPUs (AMD EPYC).", "r²SCAN single point with band energies, 3 runs (11 atoms, 4×4×4 k-mesh): from 6 s (bands at 175 k-points) to 8 s (bands at 320 k-points) on 16 vCPUs, summing to 21 s.", "BoltzTraP2, band interpolation and Boltzmann transport (11 atoms, 3 bands, 264 irreducible k-points): 3 s on 4 vCPUs (Intel Xeon).", "Together these used 6.9 vCPU-minutes."]}}